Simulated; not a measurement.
{"formula": "Ba2MgAu3Bi4", "space_group": "P-4m2", "property": "optical response and colour of a metal", "method": {"name": "r²SCAN+rVV10", "program": "dft", "known_error": "In our tests on 21 metals, its reflectance near 633 nm missed the measured one by 4 percentage points in the median, but by 19 to 28 in copper, TiN and AuAl₂, and in an earlier test by 38 in VN."}, "notes": ["The spectrum is that of independent particles, without local fields or spin–orbit coupling. The free electrons' damping isn't calculated, but taken as 0.1 eV. The transitions between bands are smeared by 0.1 eV, and their lifetimes, which would smooth peaks and dips, are left out.", "A reflectance is a flat surface's at normal incidence, and the colour is that of its mirror reflection in daylight. They and ε are means over polarisations. The film is free-standing and has that mean ε, and the sunlight is AM1.5G. The sphere is far smaller than the wavelength, and a value for a range is a mean over photon energy.", "r²SCAN+rVV10 puts the filled d bands of Au too high, so any transitions from them begin too low, in a true metal by some tenths of an eV.", "The lowest plasmon is taken as the first energy at which ε₁ rises through zero with an ε₂ under 2, or under 5 if that zero is sharp. The strongest peak of energy loss can lie far higher. Over 8 eV ε₁ often grazes zero, so the plasmon can be many eV wide, and another zero could have counted. Its energy hasn't been tested against measurement."], "values": {"unscreened_plasma_energy_of_free_electrons_eV": 3.58, "least_unscreened_plasma_energy_over_polarisations_eV": 0.84, "polarisation_of_plasmon_and_onset": "across c", "lowest_plasmon_eV": 11.1, "interband_onset_eV": null, "reflectance_percent": {"450 nm": 50, "550 nm": 46, "633 nm": 48, "650 nm": 48}, "permittivity_at_633_nm": {"ε1": 4.7, "ε2": 19}, "interband_ε2": {"0.5 eV": 21, "0.75 eV": 20, "1 eV": 10, "1.25 eV": 13, "1.5 eV": 19, "2 eV": 18, "3 eV": 14, "5 eV": 6.5}, "colour_CIELAB": {"L*": 74, "a*": 2, "b*": -3, "C*": 4}, "sunlight_absorbed_by_an_opaque_piece_percent": 49, "daylight_through_a_10_nm_film_percent": 26, "width_of_hyperbolic_range_eV": 0.07, "absorption_of_a_small_sphere_in_water_um2_per_um3": {"400 to 700 nm": 14, "700 to 1350 nm": 6.4}, "mean_interband_ε2_from_800_to_2500_nm": 17}, "structure": {"cell": {"a": 4.902, "c": 12.063}, "sites": [["Ba", "2g", 0, 0.5, 0.2538], ["Mg", "1a", 0, 0, 0], ["Au", "1b", 0.5, 0.5, 0], ["Au", "2g", 0, 0.5, 0.6341], ["Bi", "1c", 0.5, 0.5, 0.5], ["Bi", "1d", 0, 0, 0.5], ["Bi", "2g", 0, 0.5, 0.8648]], "relaxed_in": "r²SCAN+rVV10", "starting_structure": "a calculated one from the Alexandria database"}, "ground_state": {"method": "r²SCAN+rVV10", "program": "dft", "energy_above_hull_meV_per_atom": 69, "magnetic_order": "none"}, "notes_on_the_results": {"notes": ["The free electrons' plasma energy is 3.58 eV (4.3 across c and 0.8 along c). The plasmon is given for light polarised across c, where the crystal conducts best. That polarisation's ε₁ first rises through zero at 1.17 eV, but with an ε₂ of 12 that is too damped to count as a plasmon. The lowest zero that is sharp, or has little loss, is the plasmon at 11.10 eV.", "Up to 8 eV, the mean ε₂ of the transitions between bands has local peaks of 26 at 0.6 eV and 20 at 1.7 eV. For light polarised across c, the ε₂ of the transitions between bands is already over 1 at 0.3 eV, the lowest energy that is looked at, so no onset is given. A clear window, in which it stays under 1 just above the plasmon, is looked for only where the plasmon lies under 5 eV.", "At 633 nm, depending on the polarisation, it reflects 45% across c and 55% along c, a contrast of 9 points by the unrounded values.", "The absorption of a small sphere of it in water has no strong, clear peak between 0.5 and 5 eV, but rises to 80 μm² per μm³ by 5 eV. The sphere's plasmon needs ε₁ near −3.5 and a small ε₂.", "From 0.82 eV to 0.89 eV the crystal is hyperbolic: ε₁ is negative for one polarisation and positive for another, and in both larger in size than ε₂. The loss matters least at 0.84 eV, where ε is −20 + 19i across c and 19 + 9.1i along c. Its lower end is set by the negative ε₁, and just beyond it ε is −22 + 22i across c. Its upper end is set by the negative ε₁, and just beyond it ε is −15 + 15i across c.", "The remaining notes are on the crystal's structure and ground state.", "Spin–orbit coupling takes the ground state's density of states at the Fermi level from 0.15 to 0.19 per eV per atom."]}, "run_times": {"this_property": ["r²SCAN+rVV10 single point with independent-particle optics (10 atoms, 200 k-points, 164 bands, k·p interpolation between the k-points): 2.1 min on 4 vCPUs (AMD EPYC)."]}}